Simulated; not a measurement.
{"formula": "Mg5ZnIn2", "space_group": "P6_3/mmc", "property": "orbital make-up of the electronic states", "method": {"name": "r²SCAN, with Löwdin's projections of the states", "program": "our DFT code", "known_error": "In our tests on 61 crystals, our DFT code and VASP agreed within 0.05 eV on a centre and 1 point on a share nine times in ten, but another choice of orbitals often changes a share by 10 to 60% of itself, and typically moves a centre by 0.1 eV, or by 0.3 for an early metal's d and 0.7 for a metal's p."}, "notes": ["Our DFT code projects the states on free atoms' orbitals, made orthogonal by Löwdin's method, and our own script averages over energy, so counts and shares are approximate.", "A shell's centre is the mean energy of the middle 80% of its filled states, over all its element's atoms, and its marks are the means around their 10% and 90% points. Its count includes its share of the bonds, so a formally empty shell has one too.", "In our tests against measurement (in arXiv:1505.05245 and arXiv:2007.11150), r²SCAN put the d states of Zn and Cd 1.6 to 3.2 eV too high.", "Energies are from the Fermi level, and states are counted down to −17 eV. A shell may have gaps between its marks, so its centre is a mean and needn't be a level. Weight in a distant band can pull a mark far out, and the centre too.", "Densities of states are of both spins, and are converged to about 5%, except beside narrow peaks and in dips. Those at the Fermi level are averaged over about 0.1 eV, so beside a steep edge they take in its tail.", "These states are calculated without spin–orbit coupling, which would split In 5p."], "caution": "Some of these results are doubtful; see the notes after them.", "structure": {"cell": {"a": 4.786, "c": 18.462}, "sites": [["Mg", "2c", "1/3", "2/3", 0.25], ["Mg", "4e", 0, 0, 0.1637], ["Mg", "4f", "1/3", "2/3", 0.0533], ["Zn", "2d", "1/3", "2/3", 0.75], ["In", "4f", "1/3", "2/3", 0.6051]], "relaxed_in": "r²SCAN", "starting_structure": "a calculated one from the Alexandria database"}, "values": {"filled_shells": {"Zn 3d": {"electrons_per_atom": 10.0, "centre_eV": -7.87, "lower_mark_eV": -8.0, "upper_mark_eV": -7.8}, "In 5s": {"electrons_per_atom": 1.6, "centre_eV": -6.08, "lower_mark_eV": -8.0, "upper_mark_eV": -2.6}, "In 5p": {"electrons_per_atom": 3.9, "centre_eV": -2.38, "lower_mark_eV": -5.0, "upper_mark_eV": -0.6}}, "states_at_the_fermi_level_per_eV_per_atom": 0.28, "mean_states_per_eV_per_atom_in_ranges_from_the_fermi_level": {"−1.5 to 0 eV": 0.34, "−0.3 to 0 eV": 0.27, "0 to 0.3 eV": 0.3, "0 to 1.5 eV": 0.36}, "shares_at_the_fermi_level_percent": {"In 5p": 39, "In 5s": 3, "the rest": 57}, "states_at_the_fermi_level_per_eV_per_atom_of_its_element": {"Zn 3d": 0.01, "In 5s": 0.037, "In 5p": 0.45}}, "ground_state": {"method": "r²SCAN", "program": "our DFT code", "energy_above_hull_meV_per_atom": 73, "magnetic_order": "none"}, "notes_on_the_results": {"notes": ["Within 1.5 eV of the Fermi level the density of states, per eV and atom and averaged over about 0.1 eV, is highest (0.46) at −1.10 eV. Within 1.5 eV of the Fermi level it is lowest (0.25) at −0.25 eV.", "The rest of the states lies in shells that aren't named, such as most elements' outer s, or in no orbital, as between the atoms. At the Fermi level it is so large that the named shells are a poor description. Most metals' empty p shells aren't projected on, so their neighbours' counts and shares take in part of that weight."]}, "run_times": {"this_property": ["Our DFT code, r²SCAN single point with density of states (16 atoms, 243 k-points, 1,024-point k-mesh for the density of states): 21 s on 16 vCPUs (Intel Xeon)."]}}